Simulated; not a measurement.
{"formula": "KBi(NH3)", "space_group": "Cm", "property": "relaxed structure and formation energy", "method": {"name": "r²SCAN", "program": "dft", "known_error": "On compounds other than oxides and halides in our tests, it missed measured formation enthalpies by 0.06 eV per atom and volumes by 1.6% on average. Its competing phases and elements may have used any of our builds. Put on one zero, their energies agreed within 0.13 meV per atom in nine of ten, but about one magnetic run in fifty ended in another state."}, "notes": ["The hull is built from a list of measured and predicted phases of these elements, in the same method. Most of those were relaxed by a learned potential and then loosely by DFT, which in a few left the potential's cell as it was.", "Without spin–orbit coupling, which lowers free atoms of Tl, Pb, Bi and Po, the cohesive energy is too high.", "The states at the Fermi level are averaged over about 0.1 eV.", "The formation energy leaves out zero-point energy, which matters with so much hydrogen, and in our tests those of compounds rich in N–H bonds lay 0.06 to 0.19 eV per atom below their measured enthalpies.", "A label such as N1 counts that element's sites, in the structure's order.", "The formation energy is relative to bcc K, rhombohedral Bi, N₂ molecules and H₂ molecules.", "Our list of phases has no other structure of this formula, so none was compared."], "structure": {"cell": {"a": 5.104, "b": 15.569, "c": 5.564, "beta": 92.47}, "sites": [["K", "4b", 0, 0.1365, 0], ["Bi", "4b", 0.0038, 0.3035, 0.4924], ["N", "2a", 0.3925, 0, 0.9167], ["N", "2a", 0.9674, 0, 0.3863], ["H", "2a", 0.485, 0, 0.0824], ["H", "2a", 0.7903, 0, 0.4639], ["H", "4b", 0.0673, 0.0519, 0.4548], ["H", "4b", 0.4578, 0.0525, 0.8256]], "relaxed_in": "r²SCAN", "before_relaxation": {"source": "a calculated one from the Open Quantum Materials Database", "space_group": "Cm", "cell": {"a": 5.216, "b": 15.1, "c": 5.473, "beta": 92.13}, "sites": [["K", "4b", 0, 0.1354, 0], ["Bi", "4b", 0.0076, 0.3039, 0.5021], ["N", "2a", 0.4022, 0, 0.9679], ["N", "2a", 0.9875, 0, 0.3925], ["H", "2a", 0.4675, 0, 0.1476], ["H", "2a", 0.8143, 0, 0.4774], ["H", "4b", 0.089, 0.0542, 0.4578], ["H", "4b", 0.4783, 0.0548, 0.8838]]}}, "values": {"formation_energy_eV_per_atom": -0.377, "energy_above_hull_meV_per_atom": 12, "cohesive_energy_eV_per_atom": 2.87, "band_gap_eV": 0.0, "states_at_fermi_level_per_eV_per_atom": 0.13, "unenhanced_sommerfeld_coefficient_mJ_per_K2_per_mol_of_atoms": 0.31, "density_g_per_cm3": 3.99, "volume_Å3_per_atom": 18.41, "magnetic_order": "none", "formation_energy_with_spin_orbit_eV_per_atom": -0.385, "band_gap_with_spin_orbit_eV": 0.0, "states_at_fermi_level_with_spin_orbit_per_eV_per_atom": 0.14, "dimensions_of_bonding": 3, "is_polar": true, "nearest_neighbours_Å": {"N–H": 1.02, "K–N": 2.97, "Bi–Bi": 3.05}, "neighbours": {"K": "2 N at 2.97 and 3.03 Å (71° apart) and 6 Bi at 3.78 to 4.01 Å", "Bi": "2 Bi at 3.05 Å (114° apart) and 6 K at 3.78 to 4.01 Å", "N1 and N2": "3 H at 1.02 Å and 2 K at 2.97 to 3.03 Å (K–N–K 89 to 91°)", "H1": "1 N at 1.02 Å, facing 1 N at 2.93 Å (N–H···N 150°, beyond van der Waals contact)", "H2 and H4": "1 N at 1.02 Å", "H3": "1 N at 1.02 Å, facing 1 N at 3.11 Å (N–H···N 110°, beyond van der Waals contact)"}, "lowest_mixture_of_other_formulas": [{"formula": "NH3", "space_group": "P2_13", "share_of_atoms": 0.667, "formation_energy_eV_per_atom": -0.34, "structure_is_from": "the Materials Project"}, {"formula": "KBi", "space_group": "P2_1/c", "share_of_atoms": 0.333, "formation_energy_eV_per_atom": -0.489, "structure_is_from": "the Materials Project"}], "energy_above_that_mixture_meV_per_atom": 12}, "notes_on_the_results": {"notes": ["DFT reaches this structure both by itself and after a learned potential has taken the relaxation's first steps. No distortion of lower symmetry was looked for, except any that an order of spins or orbitals brings, so the crystal may be unstable against one.", "The values with spin–orbit coupling rest on a further run, with no atom moved. All the others leave it out. The coupling's change in the states at the Fermi level is only rough, above all near a band's edge, since its tetrahedra aren't corrected for the bands' curvature.", "No moments survive from a start with parallel spins.", "Its electrons could fill whole bands, but these overlap the next by at least 0.73 eV."]}, "run_times": {"relaxation_and_ground_state": ["The learned potential PET-MAD, first guess at the structure, which DFT may not use (12 atoms): 19 s on 4 vCPUs (Intel Xeon).", "r²SCAN single point, 3 runs (12 atoms): from 17 s (192 k-points, light settings) to 27 s (40 k-points, spin-polarised) on 4 vCPUs (Intel Xeon), summing to 67 s.", "r²SCAN single point, 2 runs (12 atoms): 7 s (400 k-points) and 8 s (192 k-points, spin-polarised, light settings) on 16 vCPUs (AMD EPYC).", "r²SCAN relaxation, 3 runs (12 atoms): from 11 s (75 k-points, 7 steps) to 40 s (400 k-points, 8 steps) on 16 vCPUs, summing to 65 s.", "r²SCAN single point with band energies (12 atoms, 216 k-points, bands at 306 k-points): 8 s on 16 vCPUs (AMD EPYC).", "r²SCAN single point with density of states (12 atoms, 108 k-points, 864-point k-mesh for the density of states): 5 s on 16 vCPUs (AMD EPYC).", "r²SCAN+SOC single point with density of states (12 atoms, 108 k-points, 864-point k-mesh for the density of states): 18 s on 16 vCPUs (AMD EPYC).", "Together these used 35 vCPU-minutes."]}}